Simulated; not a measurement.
{"formula": "Ta2Mn3Fe", "space_group": "P6_3/mmc", "property": "magnetic moments under pressure", "method": {"name": "r²SCAN, from cells of slightly less and more volume with the shape and atoms relaxed, at 0 K", "program": "dft", "known_error": "In our tests of r²SCAN on three strongly magnetic metals, the net moment's fall with pressure was within 12% of the measured one in two of them, but three times too small in YFe₂, and in 29 crystals whose d ln m/d ln V was 1 or more, another meta-GGA found no magnetic order in half, and typically differed by a factor of two in the rest."}, "notes": ["r²SCAN can give V, Cr or Mn moments that are too large, or that the real metal lacks, and may then make it far too soft. In one test, on ten metals in which a third or more of the atoms were of those elements and had at least 1 μB, three bulk moduli were 24 to 43% below the measured ones, and the rest within 18%.", "The values leave out spin–orbit coupling.", "The remaining notes are on the crystal's structure and ground state.", "r²SCAN puts the magnetic metals Cr, Fe and Co too low in energy beside many of their compounds, so one that has been made can seem unstable, most of all where that element is among its competing phases.", "A non-collinear magnetic order, of which none was calculated, may be lower.", "r²SCAN can give a metal moments that are too large, or that the real one lacks, and can choose the wrong order."], "caution": "The crystal's structure or ground state is in some doubt; see the notes after the results.", "values": {"log_moment_slope_with_log_volume": 2.5, "hydrostatic_bulk_modulus_GPa": 166}, "structure": {"cell": {"a": 4.877, "c": 7.911}, "sites": [["Ta", "4f", "1/3", "2/3", 0.0657], ["Mn", "6h", 0.8305, 0.661, 0.25], ["Fe", "2a", 0, 0, 0]], "relaxed_in": "r²SCAN", "starting_structure": "a guess, made by putting other elements into another crystal's structure, and relaxing or resizing it with learned potentials"}, "ground_state": {"method": "r²SCAN", "program": "dft", "energy_above_hull_meV_per_atom": 24, "magnetic_order": "antiferromagnetic"}, "notes_on_the_results": {"notes": ["With 2% less and more volume (steps of 0.02 in ln V), and the shape and atoms relaxed, in the same magnetic order, the pressure changes by +3.50 and −3.14 GPa, which is a bulk modulus of 166 GPa. Each 1% of volume changes a by 0.32% and c by 0.36%.", "The integral of the spin density's size, which is 1.70 μB per atom, changes by −5.04% when squeezed and by +4.97% when stretched, so d ln m/d ln V is 2.50.", "The remaining notes are on the crystal's structure and ground state.", "In its magnetic order, a distortion strains the crystal by up to 1.1% and shifts atoms by up to 0.04 Å, which is averaged out in the structure that is given."]}, "run_times": {"this_property": ["r²SCAN relaxation in a fixed cell, 6 runs (24 atoms, 280 k-points, spin-polarised): from 39 s (2 steps) to 3.3 min (5 steps) on 16 vCPUs, summing to 11 min."]}}